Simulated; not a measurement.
{"formula": "Mg2Ag3Ga2", "space_group": "C2/m", "property": "relaxed structure and formation energy", "method": {"name": "r²SCAN", "program": "dft", "known_error": "On alloys and other crystals with few anions or none in our tests, it missed measured formation enthalpies by 0.05 eV per atom and volumes by 1.5% on average. Its competing phases and elements may have used any of our builds. Put on one zero, their energies agreed within 0.13 meV per atom in nine of ten, but about one magnetic run in fifty ended in another state."}, "notes": ["A learned potential took the relaxation's first steps, and DFT finished it. No distortion of lower symmetry was looked for, except any that an order of spins or orbitals brings, so the crystal may be unstable against one.", "The hull is built from a list of measured and predicted phases of these elements, in the same method. Most of those were relaxed by a learned potential and then loosely by DFT, which in a few left the potential's cell as it was.", "In our tests the cohesive energies of 22 transition metals missed by 0.4 eV per atom on average, and a compound carries its elements' errors in proportion.", "The states at the Fermi level are averaged over about 0.1 eV.", "A label such as Ag1 counts that element's sites, in the structure's order.", "The formation energy is relative to hcp Mg, fcc Ag and α-Ga.", "Our list of phases has no other structure of this formula, so none was compared."], "structure": {"cell": {"a": 9.823, "b": 4.447, "c": 6.294, "beta": 108.5}, "sites": [["Mg", "4i", 0.382, 0, 0.6237], ["Ag", "2a", 0, 0, 0], ["Ag", "4i", 0.3371, 0, 0.0833], ["Ga", "4i", 0.1114, 0, 0.67]], "relaxed_in": "r²SCAN", "before_relaxation": {"source": "a calculated one from the Alexandria database", "space_group": "C2/m", "cell": {"a": 10.071, "b": 4.46, "c": 6.288, "beta": 108.31}, "sites": [["Mg", "4i", 0.3819, 0, 0.6334], ["Ag", "2a", 0, 0, 0], ["Ag", "4i", 0.3353, 0, 0.0919], ["Ga", "4i", 0.113, 0, 0.6674]]}}, "values": {"formation_energy_eV_per_atom": -0.104, "energy_above_hull_meV_per_atom": 37, "cohesive_energy_eV_per_atom": 2.63, "band_gap_eV": 0.0, "states_at_fermi_level_per_eV_per_atom": 0.24, "unenhanced_sommerfeld_coefficient_mJ_per_K2_per_mol_of_atoms": 0.56, "density_g_per_cm3": 6.52, "volume_Å3_per_atom": 18.62, "magnetic_order": "none", "dimensions_of_bonding": 3, "is_polar": false, "nearest_neighbours_Å": {"Ga–Ga": 2.53, "Ag–Ga": 2.64, "Mg–Ga": 2.76}, "neighbours": {"Mg": "5 Ga (1 at 2.76, 2 at 2.91 and 2 at 3.11 Å), 5 Ag at 2.79 to 3.29 Å and 3 Mg (1 at 3.18 and 2 at 3.40 Å)", "Ag1": "2 Ga at 2.64 Å, 6 Ag (4 at 2.88 and 2 at 3.18 Å) and 4 Mg at 3.19 Å", "Ag2": "3 Ga (2 at 2.67 and 1 at 2.83 Å), 3 Mg (1 at 2.79, 1 at 3.06 and 1 at 3.29 Å) and 5 Ag (2 at 2.80, 2 at 2.88 and 1 at 3.18 Å)", "Ga": "1 Ga at 2.53 Å, 4 Ag (1 at 2.64, 2 at 2.67 and 1 at 2.83 Å) and 5 Mg (1 at 2.76, 2 at 2.91 and 2 at 3.11 Å)"}, "lowest_mixture_of_other_formulas": [{"formula": "MgAg3", "space_group": "Cmcm", "share_of_atoms": 0.429, "formation_energy_eV_per_atom": -0.13, "structure_is_by_analogy": true}, {"formula": "MgAgGa", "space_group": "P-62m", "share_of_atoms": 0.321, "formation_energy_eV_per_atom": -0.156, "structure_is_by_analogy": true}, {"formula": "Mg2Ga5", "space_group": "I4/mmm", "share_of_atoms": 0.25, "formation_energy_eV_per_atom": -0.137, "structure_is_from": "the Materials Project"}], "energy_above_that_mixture_meV_per_atom": 37}, "notes_on_the_results": {"notes": ["No lower state came from starting with parallel spins."]}, "run_times": {"relaxation_and_ground_state": ["The learned potential PET-MAD, first guess at the structure, which DFT may not use (7 atoms): 9 s on 4 vCPUs (AMD EPYC).", "r²SCAN single point, 4 runs (7 atoms): from 12 s (240 k-points, light settings) to 24 s (240 k-points, spin-polarised, light settings) on 4 vCPUs (Intel Xeon), summing to 71 s.", "r²SCAN single point (7 atoms, 784 k-points): 9 s on 16 vCPUs (Intel Xeon).", "r²SCAN relaxation, 2 runs (7 atoms): 8 s (288 k-points, 5 steps) and 11 s (784 k-points, 4 steps) on 16 vCPUs (AMD EPYC).", "r²SCAN single point with band energies (7 atoms, 405 k-points, bands at 482 k-points): 11 s on 16 vCPUs (Intel Xeon).", "Together these used 16 vCPU-minutes."]}}